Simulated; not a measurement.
{"formula": "Sc5Co2Pt", "space_group": "I4/mcm", "property": "relaxed structure and formation energy", "method": {"name": "r²SCAN", "program": "dft", "known_error": "On magnetic metals in our tests, it missed measured formation enthalpies by 0.08 eV per atom and volumes by 2% on average. Its competing phases and elements may have used any of our builds. Put on one zero, their energies agreed within 0.13 meV per atom in nine of ten, but about one magnetic run in fifty ended in another state."}, "notes": ["A learned potential took the relaxation's first steps, and DFT finished it. No distortion of lower symmetry was looked for, except any that an order of spins or orbitals brings, so the crystal may be unstable against one.", "The values with spin–orbit coupling rest on a further run, with no atom moved and the spins started along c. All the others leave it out.", "The hull is built from a list of measured and predicted phases of these elements, in the same method. Most of those were relaxed by a learned potential and then loosely by DFT, which in a few left the potential's cell as it was.", "In our tests the cohesive energies of 22 transition metals missed by 0.4 eV per atom on average, and a compound carries its elements' errors in proportion.", "The states at the Fermi level are averaged over about 0.1 eV.", "A label such as Sc1 counts that element's sites, in the structure's order.", "The formation energy is relative to hcp Sc (ferromagnetic in r²SCAN, unlike the real metal; the moments lower that metal by about 40 meV per Sc atom), ferromagnetic fcc Co (lower in r²SCAN than its usual form) and fcc Pt.", "Our list of phases has no other structure of this formula, so none was compared.", "r²SCAN puts the magnetic metals Cr, Fe and Co too low in energy beside many of their compounds, so one that has been made can seem unstable, most of all where that element is among its competing phases. In our tests, the formation energies of CoSb, Co₂P, Zr₂Co, HfCo₂, FeGe, FeSi and Cr₃Si lay about 0.1 to 0.2 eV per atom above measured ones, but those of Pt's alloys with Cr or Fe (CrPt₃, FePt, FePt₃ and Fe₃Pt) lay about as far below."], "caution": "Some of these results are doubtful; see the notes after them.", "structure": {"cell": {"a": 6.643, "c": 13.511}, "sites": [["Sc", "4c", 0, 0, 0], ["Sc", "16l", 0.1782, 0.6782, 0.1418], ["Co", "8h", 0.3844, 0.8844, 0], ["Pt", "4a", 0, 0, 0.25]], "relaxed_in": "r²SCAN", "before_relaxation": {"source": "a calculated one from the Alexandria database", "space_group": "I4/mcm", "cell": {"a": 6.721, "c": 13.216}, "sites": [["Sc", "4c", 0, 0, 0], ["Sc", "16l", 0.1761, 0.6761, 0.1406], ["Co", "8h", 0.38, 0.88, 0], ["Pt", "4a", 0, 0, 0.25]]}}, "values": {"formation_energy_eV_per_atom": -0.493, "energy_above_hull_meV_per_atom": 48, "cohesive_energy_eV_per_atom": 4.9, "band_gap_eV": 0.0, "states_at_fermi_level_per_eV_per_atom": 0.74, "unenhanced_sommerfeld_coefficient_mJ_per_K2_per_mol_of_atoms": 1.74, "density_g_per_cm3": 5.99, "volume_Å3_per_atom": 18.63, "magnetic_order": "ferrimagnetic", "kind_of_order_is_decided_in_this_method": false, "net_moment_μB_per_formula_unit": 0.17, "formation_energy_with_spin_orbit_eV_per_atom": -0.493, "band_gap_with_spin_orbit_eV": 0.0, "states_at_fermi_level_with_spin_orbit_per_eV_per_atom": 0.79, "dimensions_of_bonding": 3, "is_polar": false, "nearest_neighbours_Å": {"Co–Co": 2.17, "Sc–Co": 2.67, "Sc–Pt": 2.85}, "neighbours": {"Sc1": "4 Co at 2.67 Å, 8 Sc at 3.10 Å and 2 Pt at 3.38 Å", "Sc2": "3 Co (1 at 2.72 and 2 at 2.77 Å), 2 Pt at 2.85 Å and 8 Sc at 3.10 to 3.46 Å", "Co": "1 Co at 2.17 Å and 8 Sc (2 at 2.67, 2 at 2.72 and 4 at 2.77 Å)", "Pt": "10 Sc (8 at 2.85 and 2 at 3.38 Å)"}, "lowest_mixture_of_other_formulas": [{"formula": "ScCo", "space_group": "Pm-3m", "share_of_atoms": 0.5, "formation_energy_eV_per_atom": -0.295, "structure_is_from": "the Materials Project"}, {"formula": "Sc2Pt", "space_group": "Pnma", "share_of_atoms": 0.375, "formation_energy_eV_per_atom": -1.047, "structure_is_from": "the Materials Project"}, {"formula": "Sc", "share_of_atoms": 0.125}], "energy_above_that_mixture_meV_per_atom": 48}, "notes_on_the_results": {"notes": ["The relaxed crystal is itself among the listed phases, one from Alexandria.", "The magnetic order is undecided, since the lowest states are too close to rank with confidence. DFT often gives a metal weak moments that the real one lacks, so this one's may not be real."]}, "run_times": {"relaxation_and_ground_state": ["The learned potential PET-OMat, first guess at the structure, which DFT may not use (16 atoms): 8 s on 4 vCPUs (AMD EPYC).", "r²SCAN single point, 8 runs (16 atoms): from 13 s (147 k-points, light settings) to 51 s (147 k-points, spin-polarised, light settings) on 4 vCPUs (AMD EPYC), summing to 3.9 min.", "r²SCAN single point, 11 runs (spin-polarised): from 17 s to 71 s (both of those: 32 atoms, 72 k-points, light settings) on 16 vCPUs (AMD EPYC), summing to 8.0 min.", "r²SCAN relaxation, 3 runs (6 steps): from 16 s (16 atoms, 147 k-points) to 93 s (32 atoms, 64 k-points, spin-polarised) on 16 vCPUs (AMD EPYC), summing to 2.5 min.", "r²SCAN single point, 11 runs (spin-polarised, light settings): from 67 s (16 atoms, 147 k-points) to 5.0 min (32 atoms, 72 k-points) on 16 vCPUs (AMD EPYC), summing to 30 min.", "r²SCAN single point with band energies (16 atoms, 288 k-points, bands at 90 k-points, spin-polarised): 50 s on 16 vCPUs (AMD EPYC).", "r²SCAN single point with density of states (16 atoms, 75 k-points, 600-point k-mesh for the density of states, spin-polarised): 27 s on 16 vCPUs (AMD EPYC).", "r²SCAN+SOC single point with density of states (16 atoms, 75 k-points, 600-point k-mesh for the density of states): 89 s on 16 vCPUs (AMD EPYC).", "Together these used 12 vCPU-hours."]}}